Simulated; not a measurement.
{"formula": "CaPtSi3", "space_group": "I4mm", "property": "Seebeck coefficient against doping and temperature", "of": {"carriers": "holes"}, "method": {"name": "Boltzmann equation at a constant relaxation time, on HSE06's bands with spin–orbit coupling, as our own script fitted them to its levels and r²SCAN's", "program": "The DFT code and BoltzTraP2 26.3.1", "known_error": "In our tests on five undoped semimetals at 300 K, it had the wrong sign in two, and missed the measured coefficients by 8 to 79 μV/K, while it gave another, Fe₂VAl, a false gap of about 1 eV. In later tests with the DFT code on ScAs and WSi₂, whose bands overlap by over 1 eV, it had the right signs, and missed their small coefficients by up to 7 μV/K. Our only test on a doped crystal whose bands overlap by over 0.1 eV in r²SCAN was Cu₃SbSe₄, which is really a semiconductor, and there it missed measured coefficients by up to 370 μV/K."}, "notes": ["Each mass is that of one parabolic band with as many holes and the same conductivity or Seebeck coefficient. Those are of the holes alone, and count the undoped crystal's own among them.", "The values without an axis are for grains of all orientations side by side.", "While one sign of carrier conducts, the coefficient depends on how the relaxation time changes with energy, and not on its length. The second set of values has scattering in proportion to the density of states, which in doped crystals missed measurements by more, nearly always falling short, and sometimes had the wrong sign. Among undoped semimetals it had the measured sign in CoSi, NbP, NbAs, TaAs and ScAs, but on r²SCAN's bands not in Fe₂VAl.", "Doping only moves the Fermi level in the static crystal's bands, which is crude at 10²¹ per cm³. Phonon drag and polarons are left out, and whether the crystal can be so doped or so heated isn't calculated."], "caution": "Some of these results are doubtful; see the notes after them.", "values": {"seebeck_coefficient_microvolt_per_K": null}, "structure": {"cell": {"a": 4.224, "c": 9.851}, "sites": [["Ca", "2a", 0, 0, 0], ["Pt", "2a", 0, 0, 0.358], ["Si", "2a", 0, 0, 0.5994], ["Si", "4b", 0, 0.5, 0.2407]], "relaxed_in": "r²SCAN", "starting_structure": "a calculated one from the Materials Project"}, "ground_state": {"method": "r²SCAN", "program": "dft", "energy_above_hull_meV_per_atom": 12, "magnetic_order": "none"}, "notes_on_the_results": {"notes": ["The fit to HSE06's levels misses by more than our check allows. The interpolation misses further points by about 15 meV, which is more than our check allows. So the figures are only a guide, and aren't counted as this crystal's values.", "The bands are r²SCAN's, corrected by a fit to HSE06's own levels at 100 k-points. Near the edges the fit misses a point that is left out of it by about 37 meV, on average.", "The bands have an overlap of 2.70 eV, against an overlap of 2.45 eV in r²SCAN with spin–orbit coupling. A narrow gap or an overlap can change much with the method, and these results with it.", "Within 0.3 eV of their top, the valence bands have maxima at the zone-boundary point k = (0, 0, 1) (one valley). Here k is in the reciprocal axes of the conventional cell. Valleys with a barrier of under 15 meV between them count as one.", "BoltzTraP2 interpolated the bands from 838 k-points that symmetry leaves distinct, and misses further points in and around the overlap by about 15 meV.", "If the real crystal has a gap, even HSE06 may leave it too narrow or closed, since the structure was relaxed without one, which can move the bonds that set it.", "The undoped crystal's own electrons and holes change the coefficient by 10 μV/K or more up to 10²⁰ per cm³ at 300 K, up to 10²¹ at 600 K and up to 10²¹ at 900 K, and the second set's often at heavier doping and lower temperature too. Those values, of which some even have their sign reversed, hang on the overlap, and on giving electrons and holes the same relaxation time.", "The undoped values hang on the overlap, and the coefficient above all on the assumption that electrons and holes have the same relaxation time.", "No doping that was calculated gives the coefficient the carriers' own sign, so they have no power factor."]}, "run_times": {"this_property": ["r²SCAN+SOC single point with band energies, 9 runs (5 atoms, 600 k-points): from 11 s (bands at 12 k-points) to 37 s (bands at 263 k-points) on 16 vCPUs (AMD EPYC), summing to 2.7 min.", "r²SCAN+SOC single point with band energies (5 atoms, 600 k-points, bands at 7 k-points): 19 s on 4 vCPUs (AMD EPYC).", "Gaussian-process model of a hybrid's correction to the bands, 5 runs: 1 to 2 s each on 4 vCPUs (AMD EPYC), summing to 8 s.", "HSE06+SOC single point with band energies, 4 runs (5 atoms, 75 k-points, light settings): from 3.0 min (bands at 20 k-points) to 4.5 min (bands at 28 k-points) on 16 vCPUs (AMD EPYC), summing to 15 min.", "BoltzTraP2, band interpolation and Boltzmann transport (5 atoms, 14 bands, 838 irreducible k-points): 56 s on 4 vCPUs (AMD EPYC).", "BoltzTraP2, band interpolation and search for valleys (5 atoms, 14 bands, 838 irreducible k-points): 45 s on 4 vCPUs (AMD EPYC).", "Together these used 4.7 vCPU-hours."]}}